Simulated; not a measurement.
{"formula": "TlNiPaS3", "space_group": "Cmcm", "property": "effective masses", "method": {"name": "r²SCAN without spin–orbit coupling or phonons, as the bare bands' conductivity masses, averaged over each edge's carriers at 300 K", "program": "The DFT code and BoltzTraP2 26.3.1"}, "notes": ["A carrier's mass is the harmonic mean over directions.", "The distance to the next band is the least at one k-point, among the states within 0.1 eV of the edge.", "In reality an actinide's 5f bands are much changed by spin–orbit coupling and by correlation, which are left out, so the figures for any edge that is made of them are only a rough guide.", "Coordinates of k are in the reciprocal axes of the conventional cell.", "The remaining notes are on the crystal's structure and ground state.", "Few compounds of Pa have been made, so a missing competing phase is likelier than usual.", "With spin–orbit coupling a gap in r²SCAN is usually too narrow, so it needn't be nearer the real one than the gap without."], "caution": "Some of these results are doubtful; see the notes after them.", "values": {"electron_mass_mₑ": 8.1, "electron_masses_by_direction_mₑ": {"along a": 4.2, "along c": 13, "along b": 21}, "electron_density_of_states_mass_mₑ": 13, "effective_density_of_conduction_states_at_300_K_per_cm3": 1.2e+21, "conduction_bottom_at": "near k = (0.41, 0.67, 0)", "distance_to_the_next_conduction_band_eV": 0.0, "hole_mass_mₑ": 3.6, "hole_masses_by_direction_mₑ": {"along a": 1.4, "along c": 14, "along b": 42}, "hole_density_of_states_mass_mₑ": 7.2, "effective_density_of_valence_states_at_300_K_per_cm3": 4.9e+20, "valence_top_at": "Γ", "distance_to_the_next_valence_band_eV": 0.0}, "structure": {"cell": {"a": 3.88, "b": 14.194, "c": 10.068}, "sites": [["Tl", "4c", 0, 0.2563, 0.25], ["Ni", "4c", 0, 0.5296, 0.25], ["Pa", "4a", 0, 0, 0], ["S", "4c", 0, 0.9415, 0.25], ["S", "8f", 0, 0.378, 0.5679]], "relaxed_in": "r²SCAN", "starting_structure": "a calculated one from the Alexandria database"}, "ground_state": {"method": "r²SCAN", "program": "dft", "energy_above_hull_meV_per_atom": 0, "magnetic_order": "none"}, "notes_on_the_results": {"notes": ["The gap of these bands, 0.59 eV, is well under HSE06's with spin–orbit coupling, 1.17, so their edges may be other states than the real ones, or have other shapes.", "The remaining notes are on the crystal's structure and ground state.", "Without spin–orbit coupling, a narrow gap in r²SCAN of a compound of Sb, Te, Hg or Tl can be too wide as well as too narrow."], "on_the_method": {"known_error": "We have no test on bands as narrow as its electrons' and holes', whose masses depend strongly on the functional, and whose real carriers often hop as small polarons."}}, "run_times": {"this_property": ["r²SCAN single point with band energies, 3 runs (12 atoms, 96 k-points): from 11 s (bands at 29 k-points) to 19 s (bands at 48 k-points) on 4 vCPUs, summing to 47 s.", "r²SCAN single point with band energies, 4 runs (12 atoms, 96 k-points): from 17 s (bands at 265 k-points) to 25 s (bands at 320 k-points) on 16 vCPUs (Intel Xeon), summing to 81 s.", "BoltzTraP2, band interpolation and Boltzmann transport (12 atoms, 12 bands, 557 irreducible k-points): 23 s on 4 vCPUs (AMD EPYC).", "Together these used 26 vCPU-minutes."]}}